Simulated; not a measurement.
{"formula": "Mn2RuSi", "space_group": "Pmm2", "property": "relaxed structure and formation energy", "method": {"name": "r²SCAN", "program": "dft", "known_error": "On magnetic metals in our tests, it missed measured formation enthalpies by 0.08 eV per atom and volumes by 2% on average. Its competing phases and elements may have used any of our builds. Put on one zero, their energies agreed within 0.13 meV per atom in nine of ten, but about one magnetic run in fifty ended in another state."}, "notes": ["A learned potential took the relaxation's first steps, and DFT finished it. No distortion of lower symmetry was looked for, except any that an order of spins or orbitals brings, so the crystal may be unstable against one.", "The hull is built from a list of measured and predicted phases of these elements, in the same method. Most of those were relaxed by a learned potential and then loosely by DFT, which in a few left the potential's cell as it was.", "In our tests the cohesive energies of 22 transition metals missed by 0.4 eV per atom on average, and a compound carries its elements' errors in proportion.", "The states at the Fermi level are averaged over about 0.1 eV.", "A label such as Mn1 counts that element's sites, in the structure's order.", "The formation energy is relative to antiferromagnetic δ-Mn (lower in r²SCAN than its usual form), hcp Ru and diamond Si.", "r²SCAN can give a metal moments that are too large, or that the real one lacks, and can choose the wrong order.", "r²SCAN's large moments on Mn made several metals' volumes over 5% too large in our tests."], "values": {"formation_energy_eV_per_atom": -0.35, "energy_above_hull_meV_per_atom": 77, "cohesive_energy_eV_per_atom": 4.71, "band_gap_eV": 0.0, "states_at_fermi_level_per_eV_per_atom": 0.53, "unenhanced_sommerfeld_coefficient_mJ_per_K2_per_mol_of_atoms": 1.25, "density_g_per_cm3": 7.76, "volume_Å3_per_atom": 12.78, "magnetic_order": "antiferromagnetic", "kind_of_order_is_decided_in_this_method": true, "net_moment_μB_per_formula_unit": 0.0, "dimensions_of_bonding": 3, "is_polar": true, "nearest_neighbours_Å": {"Mn–Mn": 2.5, "Ru–Si": 2.53}, "neighbours": {"Mn1": "6 Mn (2 at 2.50, 2 at 2.58 and 2 at 3.04 Å), 4 Si at 2.58 Å and 4 Ru (2 at 2.74 and 2 at 3.07 Å)", "Mn2": "6 Mn (2 at 2.50, 2 at 2.58 and 2 at 3.04 Å), 4 Ru at 2.57 Å and 4 Si (2 at 2.76 and 2 at 3.05 Å)", "Ru": "4 Si (2 at 2.53 and 2 at 2.55 Å), 8 Mn (4 at 2.57, 2 at 2.74 and 2 at 3.07 Å) and 2 Ru at 3.04 Å", "Si": "4 Ru (2 at 2.53 and 2 at 2.55 Å) and 6 Mn (4 at 2.58 and 2 at 2.76 Å)"}, "shortest_distances_of_other_pairs_Å": {"Si–Si": 3.04}, "lowest_mixture_of_other_formulas": [{"formula": "Mn3Si", "space_group": "I4/mmm", "share_of_atoms": 0.5, "formation_energy_eV_per_atom": -0.283, "structure_is_from": "our own calculations"}, {"formula": "Ru2MnSi", "space_group": "Fm-3m", "share_of_atoms": 0.5, "formation_energy_eV_per_atom": -0.57, "structure_is_from": "the Materials Project"}], "energy_above_that_mixture_meV_per_atom": 77}, "structure": {"cell": {"a": 3.035, "b": 4.132, "c": 4.076}, "sites": [["Mn", "1a", 0, 0, 0], ["Mn", "1c", 0.5, 0, 0.487], ["Ru", "1b", 0, 0.5, 0.4416], ["Si", "1d", 0.5, 0.5, 0.9376]], "relaxed_in": "r²SCAN", "before_relaxation": {"source": "a calculated one from the Alexandria database", "space_group": "Pmmm", "cell": {"a": 2.92, "b": 4.055, "c": 4.151}, "sites": [["Mn", "1a", 0, 0, 0], ["Mn", "1f", 0.5, 0.5, 0], ["Ru", "1d", 0.5, 0, 0.5], ["Si", "1g", 0, 0.5, 0.5]]}}, "notes_on_the_results": {"notes": ["The crystal's relaxation began in space group Pmmm with 4 atoms in the primitive cell, and didn't keep that symmetry.", "Another structure of this formula, one from the Materials Project in space group F-43m, lies 19 meV per atom below the crystal. That structure has a formation energy of −0.369 eV per atom and 12.7 Å³ per atom, and is listed with 4 atoms in its primitive cell. On its own mesh of k-points, that structure's gap is zero in r²SCAN. The Materials Project or the COD lists a sample in that space group."]}, "run_times": {"relaxation_and_ground_state": ["The learned potential PET-OMat, first guess at the structure, which DFT may not use (4 atoms): 10 s on 4 vCPUs (Intel Xeon).", "r²SCAN single point (4 atoms, 200 k-points, spin-polarised): 66 s on 4 vCPUs (Intel Xeon).", "r²SCAN relaxation, 14 runs (spin-polarised): from 3 s (4 atoms, 756 k-points, 2 steps) to 30 s (4 atoms, 3,960 k-points, 7 steps) on 16 vCPUs, summing to 2.8 min.", "r²SCAN single point, 28 runs (spin-polarised, light settings): from 4 s (4 atoms, 648 k-points) to 36 s (8 atoms, 7×7×7 k-mesh) on 4 vCPUs, summing to 6.5 min.", "r²SCAN single point (8 atoms, 864 k-points, spin-polarised): 5 s on 16 vCPUs (AMD EPYC).", "r²SCAN single point with band energies (8 atoms, 864 k-points, bands at 366 k-points, spin-polarised): 15 s on 16 vCPUs (AMD EPYC).", "Together these used 81 vCPU-minutes."]}}